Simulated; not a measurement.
{"formula": "CaPdAu6", "space_group": "P4/mmm", "property": "orbital make-up of the electronic states", "method": {"name": "r²SCAN, with Löwdin's projections of the states", "program": "our DFT code", "known_error": "In our tests on 61 crystals, our DFT code and VASP agreed within 0.05 eV on a centre and 1 point on a share nine times in ten, but another choice of orbitals often changes a share by 10 to 60% of itself, and typically moves a centre by 0.1 eV, or by 0.3 for an early metal's d and 0.7 for a metal's p."}, "notes": ["Our DFT code projects the states on free atoms' orbitals, made orthogonal by Löwdin's method, and our own script averages over energy, so counts and shares are approximate.", "A shell's centre is the mean energy of the middle 80% of its filled states, over all its element's atoms, and its marks are the means around their 10% and 90% points. Its count includes its share of the bonds, so a formally empty shell has one too.", "Energies are from the Fermi level, and states are counted down to −12 eV. A shell may have gaps between its marks, so its centre is a mean and needn't be a level. Weight in a distant band can pull a mark far out, and the centre too.", "Densities of states are of both spins, and are converged to about 5%, except beside narrow peaks and in dips. Those at the Fermi level are averaged over about 0.1 eV, so beside a steep edge they take in its tail.", "The empty d shell of Ca is projected on for the shares, and not for the counts.", "The d shell of Ca is wide enough to take in part of the neighbours' states, so its weight at the Fermi level can be too high.", "These states are calculated without spin–orbit coupling, which would split Au 5d."], "caution": "Some of these results are doubtful; see the notes after them.", "values": {"filled_shells": {"Pd 4d": {"electrons_per_atom": 9.5, "centre_eV": -1.99, "lower_mark_eV": -4.8, "upper_mark_eV": -1.1}, "Au 5d": {"electrons_per_atom": 9.8, "centre_eV": -4.39, "lower_mark_eV": -6.0, "upper_mark_eV": -2.5}}, "states_at_the_fermi_level_per_eV_per_atom": 0.35, "mean_states_per_eV_per_atom_in_ranges_from_the_fermi_level": {"−1.5 to 0 eV": 0.69, "−0.3 to 0 eV": 0.34, "0 to 0.3 eV": 0.31, "0 to 1.5 eV": 0.32}, "shares_at_the_fermi_level_percent": {"Au 5d": 23, "Pd 4d": 10, "Ca 3d": 9, "the rest": 58}, "states_at_the_fermi_level_per_eV_per_atom_of_its_element": {"Ca 3d": 0.24, "Pd 4d": 0.29, "Au 5d": 0.11}}, "structure": {"cell": {"a": 5.875, "c": 4.196}, "sites": [["Ca", "1a", 0, 0, 0], ["Pd", "1c", 0.5, 0.5, 0], ["Au", "2f", 0, 0.5, 0], ["Au", "4k", 0.2574, 0.2574, 0.5]], "relaxed_in": "r²SCAN", "starting_structure": "a calculated one from the Alexandria database"}, "ground_state": {"method": "r²SCAN", "program": "our DFT code", "energy_above_hull_meV_per_atom": 79, "magnetic_order": "none"}, "notes_on_the_results": {"notes": ["Within 1.5 eV of the Fermi level the density of states, per eV and atom and averaged over about 0.1 eV, is highest (2.25) at −1.45 eV. It stays above half of that from −1.63 to −1.27 eV, which reaches beyond those 1.5 eV. Within 1.5 eV of the Fermi level it is lowest (0.26) at +0.35 eV.", "The rest of the states lies in shells that aren't named, such as most elements' outer s, or in no orbital, as between the atoms. At the Fermi level it is so large that the named shells are a poor description. Most metals' empty p shells aren't projected on, so their neighbours' counts and shares take in part of that weight."]}, "run_times": {"this_property": ["Our DFT code, r²SCAN single point with density of states, 2 runs (8 atoms, 324 k-points, 1,936-point k-mesh for the density of states): 66 to 71 s each on 4 vCPUs (Intel Xeon).", "Of these, the runs added for the analysis of the shells (methods run: r²SCAN) used 4.7 vCPU-minutes.", "Of these, the runs added for the analysis of the Fermi level (methods run: r²SCAN) used 4.4 vCPU-minutes.", "A calculation may also rest on runs that weren't added for it."]}}